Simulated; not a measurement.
{"material": "amorphous Al₂O₃ on InAlAs₂", "family": "amorphous insulators on silicon, germanium and other cubic channels", "design": {"channel": "InAlAs2", "host": "Al", "guest": null, "share": 0.1, "nitrogen": 0}, "what": "one periodic stack of amorphous Al₂O₃ and InAlAs₂(001), with two interfaces", "formula": "Al92In24As40O114", "method": "A stack is periodic, with two abrupt interfaces on InAlAs₂(001), and has no native oxide, interlayer, hydrogen or fixed charge. Both of the channel's faces end in Al and In. The insulator has just enough extra anions to take the electrons of the faces' cut bonds. The channel is an unstrained, ordered cell of eight atoms, and not a random alloy. The insulator was melted and quenched between the faces by the learned potential PET-MAD, with every mass set to 25 u, under restraints that keep the channel whole, its back bonds free of anions, the anions apart and the film unpolarised. Then r²SCAN relaxed it for up to about eight steps at one k-point, with the channel's inner planes held, and lined up the two sides by the potentials at their atoms. The insulator's edges are medians over 6 cells of the glass alone, which PET-MAD quenched and r²SCAN relaxed. They are from PBE0 with 1/ε∞ of exact exchange, in one snapshot of PET-MAD's zero-point and 300 K vibrations. The channel's edges are HSE06's at r²SCAN's lattice, with the valence edge raised as spin–orbit coupling raises r²SCAN's. The code is our DFT code, but for the channel's lattice and spin–orbit shift and the glass's ε∞, which are VASP's.", "check_against_measurements": {"summary": "This method failed its check, against internal photoemission from one group on 12 channels and photoemission from seven groups on silicon. Between channels, a change in the insulator's conduction edge over the channel's valence edge was 0.68 eV off (root mean square), where 0.5 was allowed and predicting no change gives 0.70. A change of insulator was 0.69 eV off for electrons, against 0.64, and 0.87 for holes, against 0.92. Without silica, both were about twice as far off as predicting no change. Against internal photoemission, the conduction edges of insulators other than silica lay 0.5 eV too low on silicon, on average, and 0.5 eV too high on germanium. Barriers for holes were 0.7 eV too high on average, and Al₂O₃'s and HfO₂'s on silicon 0.9 to 2.3 eV too high. Nine of the alloy channels weren't compared, SiGe among them. The channel's gap, which the barrier for electrons subtracts, is unchecked, as are the density, the permittivity and the bonds.", "properties": {}}, "caveats": ["The potential feels no long-range field, and it sets where the ions near the interface end up, and so the interface's dipole. Melting eight pairs again in r²SCAN moved their mean barriers by up to 0.7 eV, and the standard errors leave that out.", "A stack has a gap if r²SCAN gives it over 0.3 eV at its one k-point. The others are averaged in, and the mean is unsound if they are the majority.", "By our own rule, a cell is partly crystallised if its cations' strongest Bragg peak is over half a perfect crystal's. Glassy ones have 0.15 to 0.4 of it, and some lie between.", "The hybrid's gaps of these glasses can miss those of real films by about 2 eV either way. Silica's is 9.9 eV against a measured 8.9 (Afanas'ev and Stesmans, 2000)."], "against_photoemission": "In this design's mean, the insulator's conduction edge over the channel's valence edge is 0.31 eV below one group's measured value, and the barrier for holes is 1.51 eV above what follows from that group's gap of the insulator.", "this_stack": {"electron_barrier_ev": 2.238, "hole_barrier_ev": 3.651, "r2scan_gap_at_one_k_point_ev": 1.849}, "mean_of_all_stacks": {"electron_barrier_ev": 1.977, "hole_barrier_ev": 3.912, "percent_with_a_gap": 100.0}, "partly_crystallised": false, "strongest_bragg_peak_of_the_cations": 0.255, "mean_atom_of_the_channel_faces": {"bonds_to_insulator_anions": 2.188, "bonds_to_insulator_cations": 0.312, "bonds_along_the_face": 0.0, "share_with_under_four_bonds": 0.0}, "largest_force_left_ev_angstrom": 0.095, "quench_ps": 13.8, "structure_from_learned_potential": {"lattice_angstrom": [[11.771, 0.0, 0.0], [0.0, 11.771, 0.0], [0.0, 0.0, 31.707]], "sites_fractional": [["Al", 0.0099, 0.0096, 0.4609], ["In", 0.236, 0.2218, 0.4767], ["Al", 0.996, 0.4821, 0.4632], ["In", 0.2743, 0.7855, 0.4678], ["Al", 0.5052, 0.0024, 0.4625], ["In", 0.7634, 0.284, 0.461], ["Al", 0.527, 0.5394, 0.4538], ["In", 0.7786, 0.7558, 0.4652], ["As", 0.1228, 0.3612, 0.4207], ["As", 0.3867, 0.1353, 0.4202], ["As", 0.1236, 0.8805, 0.4158], ["As", 0.3827, 0.6428, 0.416], ["As", 0.6143, 0.384, 0.4135], ["As", 0.882, 0.1319, 0.4184], ["As", 0.6277, 0.8761, 0.4199], ["As", 0.901, 0.6259, 0.4171], ["Al", 0.0035, 0.2517, 0.3718], ["In", 0.258, 0.0086, 0.3713], ["Al", 0.0083, 0.7552, 0.3707], ["In", 0.249, 0.4985, 0.3738], ["Al", 0.4986, 0.2524, 0.371], ["In", 0.7519, 0.0036, 0.3714], ["Al", 0.5068, 0.7565, 0.371], ["In", 0.7569, 0.5093, 0.3702], ["As", 0.1142, 0.125, 0.3248], ["As", 0.3858, 0.375, 0.3248], ["As", 0.1142, 0.625, 0.3248], ["As", 0.3858, 0.875, 0.3248], ["As", 0.6142, 0.125, 0.3248], ["As", 0.8858, 0.375, 0.3248], ["As", 0.6142, 0.625, 0.3248], ["As", 0.8858, 0.875, 0.3248], ["Al", 0.0, 0.0, 0.2784], ["In", 0.25, 0.25, 0.2784], ["Al", 0.0, 0.5, 0.2784], ["In", 0.25, 0.75, 0.2784], ["Al", 0.5, 0.0, 0.2784], ["In", 0.75, 0.25, 0.2784], ["Al", 0.5, 0.5, 0.2784], ["In", 0.75, 0.75, 0.2784], ["As", 0.1142, 0.375, 0.232], ["As", 0.3858, 0.125, 0.232], ["As", 0.1142, 0.875, 0.232], ["As", 0.3858, 0.625, 0.232], ["As", 0.6142, 0.375, 0.232], ["As", 0.8858, 0.125, 0.232], ["As", 0.6142, 0.875, 0.232], ["As", 0.8858, 0.625, 0.232], ["Al", 0.0, 0.25, 0.1856], ["In", 0.25, 0.0, 0.1856], ["Al", 0.0, 0.75, 0.1856], ["In", 0.25, 0.5, 0.1856], ["Al", 0.5, 0.25, 0.1856], ["In", 0.75, 0.0, 0.1856], ["Al", 0.5, 0.75, 0.1856], ["In", 0.75, 0.5, 0.1856], ["As", 0.1142, 0.125, 0.1392], ["As", 0.3858, 0.375, 0.1392], ["As", 0.1142, 0.625, 0.1392], ["As", 0.3858, 0.875, 0.1392], ["As", 0.6142, 0.125, 0.1392], ["As", 0.8858, 0.375, 0.1392], ["As", 0.6142, 0.625, 0.1392], ["As", 0.8858, 0.875, 0.1392], ["Al", 0.9985, 0.9971, 0.094], ["In", 0.259, 0.2407, 0.0927], ["Al", 0.001, 0.4973, 0.0946], ["In", 0.2654, 0.7403, 0.0937], ["Al", 0.4984, 0.9973, 0.0901], ["In", 0.749, 0.2511, 0.0913], ["Al", 0.5055, 0.497, 0.0926], ["In", 0.7502, 0.7545, 0.0906], ["As", 0.1107, 0.3644, 0.0522], ["As", 0.395, 0.1275, 0.0403], ["As", 0.1237, 0.8687, 0.0524], ["As", 0.4057, 0.626, 0.0437], ["As", 0.6054, 0.3694, 0.0435], ["As", 0.8858, 0.1186, 0.0466], ["As", 0.6082, 0.8696, 0.041], ["As", 0.8975, 0.6255, 0.0466], ["Al", 0.0134, 0.2357, 0.0016], ["In", 0.2288, 0.0165, 0.006], ["Al", 0.0588, 0.711, 0.0074], ["In", 0.2644, 0.4792, 0.0147], ["Al", 0.4908, 0.262, 0.9824], ["In", 0.716, 0.0333, 0.0031], ["Al", 0.5357, 0.721, 0.9869], ["In", 0.7449, 0.508, 0.008], ["Al", 0.6758, 0.9912, 0.617], ["O", 0.2074, 0.9767, 0.939], ["Al", 0.7803, 0.7599, 0.5868], ["Al", 0.1742, 0.3774, 0.5679], ["O", 0.8915, 0.3945, 0.8765], ["Al", 0.1245, 0.3318, 0.775], ["Al", 0.601, 0.7851, 0.7959], ["O", 0.7151, 0.0272, 0.6708], ["Al", 0.8328, 0.1072, 0.6898], ["Al", 0.9324, 0.1176, 0.7874], ["Al", 0.0467, 0.5777, 0.8028], ["O", 0.403, 0.2073, 0.8387], ["O", 0.7548, 0.5921, 0.8744], ["O", 0.2997, 0.7638, 0.7018], ["O", 0.5131, 0.7042, 0.5457], ["O", 0.2559, 0.3165, 0.6089], ["O", 0.5427, 0.252, 0.7753], ["Al", 0.3441, 0.2362, 0.5675], ["Al", 0.4007, 0.5977, 0.5414], ["O", 0.8527, 0.0454, 0.7466], ["O", 0.0706, 0.8852, 0.6425], ["O", 0.2599, 0.9251, 0.7712], ["Al", 0.0613, 0.8896, 0.5362], ["Al", 0.5777, 0.0024, 0.8452], ["Al", 0.2241, 0.35, 0.6663], ["Al", 0.108, 0.8559, 0.7853], ["Al", 0.0475, 0.4545, 0.7084], ["Al", 0.2979, 0.7937, 0.6455], ["O", 0.1424, 0.6003, 0.9851], ["O", 0.5488, 0.1908, 0.6831], ["O", 0.6574, 0.9245, 0.806], ["Al", 0.3707, 0.8635, 0.7371], ["Al", 0.7766, 0.3115, 0.8454], ["O", 0.7113, 0.5997, 0.6947], ["O", 0.5429, 0.5385, 0.8978], ["O", 0.3557, 0.3577, 0.9798], ["O", 0.6164, 0.3398, 0.8449], ["O", 0.1064, 0.6037, 0.7068], ["O", 0.2396, 0.2226, 0.906], ["O", 0.6558, 0.8446, 0.5964], ["Al", 0.4188, 0.5458, 0.6414], ["Al", 0.258, 0.4708, 0.856], ["O", 0.666, 0.3018, 0.5171], ["O", 0.3661, 0.8518, 0.8687], ["O", 0.4513, 0.0054, 0.8125], ["O", 0.3071, 0.1139, 0.536], ["Al", 0.1454, 0.8484, 0.9245], ["O", 0.7119, 0.6803, 0.7834], ["O", 0.1179, 0.1483, 0.9794], ["Al", 0.3304, 0.9684, 0.5293], ["Al", 0.8159, 0.3403, 0.6717], ["O", 0.0807, 0.1169, 0.4916], ["O", 0.8048, 0.7874, 0.924], ["O", 0.9039, 0.8232, 0.604], ["Al", 0.4542, 0.6071, 0.7531], ["O", 0.2797, 0.521, 0.6646], ["O", 0.6904, 0.8467, 0.7318], ["O", 0.4729, 0.4982, 0.5046], ["O", 0.205, 0.7148, 0.9107], ["O", 0.4876, 0.5797, 0.6982], ["Al", 0.2591, 0.2164, 0.8502], ["Al", 0.3136, 0.1101, 0.7086], ["O", 0.9906, 0.6265, 0.6379], ["O", 0.644, 0.6277, 0.9724], ["O", 0.3478, 0.6003, 0.8497], ["O", 0.9587, 0.9094, 0.4966], ["O", 0.6545, 0.1314, 0.5854], ["O", 0.3984, 0.9156, 0.4835], ["O", 0.0539, 0.7119, 0.7785], ["Al", 0.3096, 0.9408, 0.8291], ["Al", 0.5021, 0.276, 0.8716], ["O", 0.2782, 0.6621, 0.5211], ["Al", 0.6299, 0.2349, 0.729], ["Al", 0.8552, 0.5975, 0.6666], ["O", 0.5339, 0.977, 0.6404], ["O", 0.843, 0.2045, 0.8154], ["Al", 0.0247, 0.7222, 0.7243], ["O", 0.8769, 0.1934, 0.5447], ["Al", 0.1382, 0.5867, 0.9294], ["O", 0.0279, 0.9843, 0.8039], ["Al", 0.8976, 0.5412, 0.8796], ["O", 0.4904, 0.4088, 0.6519], ["O", 0.958, 0.042, 0.6691], ["O", 0.585, 0.1273, 0.875], ["O", 0.4743, 0.7649, 0.762], ["O", 0.837, 0.9621, 0.8602], ["O", 0.2942, 0.9418, 0.6418], ["O", 0.161, 0.3517, 0.7204], ["Al", 0.6679, 0.1443, 0.9216], ["O", 0.8983, 0.3878, 0.4885], ["O", 0.7595, 0.7216, 0.533], ["Al", 0.1818, 0.0811, 0.775], ["Al", 0.7458, 0.4909, 0.5985], ["Al", 0.2456, 0.7072, 0.8563], ["O", 0.6143, 0.169, 0.9743], ["O", 0.0399, 0.7961, 0.9626], ["Al", 0.4532, 0.2628, 0.6511], ["Al", 0.7208, 0.9742, 0.758], ["O", 0.0359, 0.0133, 0.5712], ["O", 0.7456, 0.023, 0.9383], ["Al", 0.5915, 0.1799, 0.5383], ["O", 0.0667, 0.5625, 0.4984], ["Al", 0.1379, 0.6274, 0.5382], ["O", 0.5241, 0.527, 0.7955], ["Al", 0.8466, 0.3441, 0.9271], ["Al", 0.2572, 0.6154, 0.7098], ["O", 0.7519, 0.4343, 0.8028], ["Al", 0.7681, 0.5755, 0.8176], ["O", 0.472, 0.2705, 0.9267], ["Al", 0.9449, 0.7613, 0.9206], ["O", 0.7757, 0.6301, 0.616], ["Al", 0.0414, 0.7556, 0.6153], ["O", 0.0404, 0.0927, 0.8891], ["Al", 0.8019, 0.1629, 0.5919], ["O", 0.8863, 0.7031, 0.7087], ["Al", 0.4944, 0.8051, 0.8905], ["Al", 0.4042, 0.0102, 0.6168], ["O", 0.916, 0.5906, 0.8271], ["O", 0.9887, 0.6131, 0.9144], ["O", 0.0945, 0.4219, 0.6534], ["Al", 0.0233, 0.1425, 0.5423], ["Al", 0.638, 0.6363, 0.5274], ["O", 0.0287, 0.854, 0.8883], ["O", 0.8486, 0.2237, 0.6389], ["O", 0.4111, 0.1584, 0.6114], ["O", 0.7086, 0.4235, 0.6468], ["Al", 0.4422, 0.1494, 0.7908], ["Al", 0.9817, 0.9806, 0.8621], ["O", 0.7783, 0.2398, 0.7118], ["Al", 0.5082, 0.8028, 0.589], ["Al", 0.4939, 0.5788, 0.8495], ["Al", 0.7446, 0.7113, 0.7289], ["O", 0.2272, 0.0745, 0.8309], ["O", 0.1905, 0.8262, 0.8307], ["O", 0.1459, 0.5211, 0.5782], ["Al", 0.144, 0.1153, 0.9253], ["Al", 0.1316, 0.5587, 0.6336], ["O", 0.6248, 0.3925, 0.7309], ["O", 0.2006, 0.3423, 0.8238], ["O", 0.6417, 0.6195, 0.4729], ["O", 0.3109, 0.5807, 0.7576], ["Al", 0.9175, 0.3428, 0.5414], ["O", 0.4264, 0.7263, 0.6272], ["O", 0.4205, 0.9953, 0.7128], ["O", 0.0681, 0.7504, 0.5587], ["O", 0.3251, 0.2399, 0.6806], ["O", 0.6435, 0.5088, 0.5583], ["O", 0.3143, 0.1569, 0.7615], ["O", 0.4227, 0.9224, 0.5711], ["O", 0.5469, 0.7232, 0.8443], ["O", 0.5721, 0.0795, 0.5006], ["O", 0.4754, 0.772, 0.9426], ["Al", 0.7544, 0.9113, 0.9012], ["O", 0.1481, 0.5775, 0.8427], ["Al", 0.6053, 0.3935, 0.7899], ["O", 0.2141, 0.4647, 0.9137], ["O", 0.2028, 0.8973, 0.5194], ["O", 0.3782, 0.3886, 0.8728], ["Al", 0.3279, 0.3469, 0.9243], ["O", 0.2696, 0.3302, 0.5287], ["O", 0.4043, 0.5223, 0.587], ["Al", 0.6079, 0.4831, 0.6875], ["O", 0.4842, 0.2825, 0.5532], ["O", 0.6219, 0.0767, 0.7423], ["O", 0.0681, 0.1893, 0.7766], ["O", 0.1876, 0.703, 0.6282], ["Al", 0.9517, 0.9654, 0.6178], ["Al", 0.5672, 0.0381, 0.6911], ["O", 0.7575, 0.249, 0.9018], ["O", 0.0573, 0.2905, 0.554], ["O", 0.0394, 0.4582, 0.7688], ["Al", 0.6701, 0.5649, 0.9206], ["Al", 0.5571, 0.4015, 0.5351], ["O", 0.8594, 0.4195, 0.5803], ["O", 0.8207, 0.0172, 0.5996], ["O", 0.937, 0.3106, 0.9664], ["O", 0.0678, 0.8641, 0.7281], ["O", 0.1722, 0.0615, 0.7142], ["O", 0.7691, 0.466, 0.9437], ["Al", 0.0786, 0.9682, 0.6886], ["O", 0.6058, 0.9054, 0.8864], ["O", 0.9014, 0.4573, 0.6899]]}, "structure_after_r2scan": {"lattice_angstrom": [[11.771, 0.0, 0.0], [0.0, 11.771, 0.0], [0.0, 0.0, 31.707]], "sites_fractional": [["Al", 0.0062, 0.0071, 0.4611], ["In", 0.2311, 0.2189, 0.4772], ["Al", 0.9913, 0.4804, 0.4635], ["In", 0.2697, 0.7809, 0.468], ["Al", 0.5006, 0.999, 0.4622], ["In", 0.76, 0.28, 0.4619], ["Al", 0.5235, 0.5365, 0.4535], ["In", 0.7725, 0.7513, 0.4654], ["As", 0.1198, 0.3594, 0.4214], ["As", 0.3838, 0.1348, 0.4207], ["As", 0.1207, 0.8778, 0.4162], ["As", 0.3797, 0.641, 0.416], ["As", 0.6118, 0.3801, 0.4142], ["As", 0.8789, 0.1307, 0.4189], ["As", 0.6253, 0.8733, 0.4202], ["As", 0.8977, 0.6246, 0.4174], ["Al", 0.0018, 0.2503, 0.3719], ["In", 0.2561, 0.0063, 0.3716], ["Al", 0.0061, 0.7533, 0.3708], ["In", 0.2466, 0.4958, 0.3739], ["Al", 0.4966, 0.2503, 0.3709], ["In", 0.7501, 0.0015, 0.3715], ["Al", 0.5049, 0.7545, 0.3711], ["In", 0.7543, 0.5065, 0.3706], ["As", 0.1142, 0.125, 0.3248], ["As", 0.3858, 0.375, 0.3248], ["As", 0.1142, 0.625, 0.3248], ["As", 0.3858, 0.875, 0.3248], ["As", 0.6142, 0.125, 0.3248], ["As", 0.8858, 0.375, 0.3248], ["As", 0.6142, 0.625, 0.3248], ["As", 0.8858, 0.875, 0.3248], ["Al", 0.0, 0.0, 0.2784], ["In", 0.25, 0.25, 0.2784], ["Al", 0.0, 0.5, 0.2784], ["In", 0.25, 0.75, 0.2784], ["Al", 0.5, 0.0, 0.2784], ["In", 0.75, 0.25, 0.2784], ["Al", 0.5, 0.5, 0.2784], ["In", 0.75, 0.75, 0.2784], ["As", 0.1142, 0.375, 0.232], ["As", 0.3858, 0.125, 0.232], ["As", 0.1142, 0.875, 0.232], ["As", 0.3858, 0.625, 0.232], ["As", 0.6142, 0.375, 0.232], ["As", 0.8858, 0.125, 0.232], ["As", 0.6142, 0.875, 0.232], ["As", 0.8858, 0.625, 0.232], ["Al", 0.0, 0.25, 0.1856], ["In", 0.25, 0.0, 0.1856], ["Al", 0.0, 0.75, 0.1856], ["In", 0.25, 0.5, 0.1856], ["Al", 0.5, 0.25, 0.1856], ["In", 0.75, 0.0, 0.1856], ["Al", 0.5, 0.75, 0.1856], ["In", 0.75, 0.5, 0.1856], ["As", 0.1142, 0.125, 0.1392], ["As", 0.3858, 0.375, 0.1392], ["As", 0.1142, 0.625, 0.1392], ["As", 0.3858, 0.875, 0.1392], ["As", 0.6142, 0.125, 0.1392], ["As", 0.8858, 0.375, 0.1392], ["As", 0.6142, 0.625, 0.1392], ["As", 0.8858, 0.875, 0.1392], ["Al", 0.9977, 0.9972, 0.0937], ["In", 0.257, 0.2424, 0.0926], ["Al", 0.0004, 0.4971, 0.0944], ["In", 0.2626, 0.7431, 0.0937], ["Al", 0.4972, 0.9973, 0.0896], ["In", 0.7485, 0.2514, 0.0914], ["Al", 0.5041, 0.4977, 0.0918], ["In", 0.748, 0.7558, 0.0909], ["As", 0.1087, 0.3644, 0.0513], ["As", 0.3916, 0.1282, 0.04], ["As", 0.1204, 0.8684, 0.0512], ["As", 0.4017, 0.6278, 0.0434], ["As", 0.6025, 0.3672, 0.0433], ["As", 0.8832, 0.1184, 0.0462], ["As", 0.6042, 0.8682, 0.0406], ["As", 0.8933, 0.625, 0.0472], ["Al", 0.0096, 0.236, 0.0015], ["In", 0.2253, 0.0173, 0.0049], ["Al", 0.0511, 0.7104, 0.0074], ["In", 0.2602, 0.482, 0.0133], ["Al", 0.4841, 0.262, 0.9818], ["In", 0.71, 0.0356, 0.0035], ["Al", 0.5291, 0.7183, 0.9861], ["In", 0.7417, 0.5071, 0.0079], ["Al", 0.6684, 0.9873, 0.6171], ["O", 0.1965, 0.9745, 0.9382], ["Al", 0.7729, 0.7554, 0.5873], ["Al", 0.1686, 0.374, 0.5682], ["O", 0.8857, 0.3902, 0.8765], ["Al", 0.1168, 0.3299, 0.7754], ["Al", 0.5951, 0.7805, 0.7948], ["O", 0.7074, 0.022, 0.671], ["Al", 0.8246, 0.1033, 0.6894], ["Al", 0.9239, 0.1145, 0.7874], ["Al", 0.0433, 0.5767, 0.8036], ["O", 0.3933, 0.2068, 0.8391], ["O", 0.7499, 0.5886, 0.8737], ["O", 0.2913, 0.7604, 0.7019], ["O", 0.5073, 0.6997, 0.546], ["O", 0.2488, 0.3122, 0.6094], ["O", 0.537, 0.2459, 0.7763], ["Al", 0.3378, 0.2324, 0.5679], ["Al", 0.3951, 0.5931, 0.5419], ["O", 0.8443, 0.0421, 0.7465], ["O", 0.0626, 0.881, 0.6431], ["O", 0.2515, 0.9206, 0.7715], ["Al", 0.0564, 0.8862, 0.5365], ["Al", 0.5702, 0.9993, 0.845], ["Al", 0.216, 0.346, 0.6669], ["Al", 0.0956, 0.8544, 0.7864], ["Al", 0.04, 0.4512, 0.7089], ["Al", 0.2896, 0.7906, 0.6455], ["O", 0.1351, 0.6012, 0.9848], ["O", 0.5394, 0.1857, 0.6838], ["O", 0.6482, 0.9204, 0.8059], ["Al", 0.3623, 0.8589, 0.7373], ["Al", 0.7687, 0.3084, 0.8455], ["O", 0.7042, 0.5936, 0.6949], ["O", 0.5384, 0.5379, 0.8983], ["O", 0.3517, 0.3584, 0.9793], ["O", 0.6089, 0.3379, 0.8451], ["O", 0.0979, 0.6009, 0.707], ["O", 0.2297, 0.2218, 0.9059], ["O", 0.6483, 0.8403, 0.597], ["Al", 0.411, 0.5402, 0.6419], ["Al", 0.252, 0.4728, 0.8567], ["O", 0.6597, 0.2974, 0.5172], ["O", 0.3581, 0.8372, 0.8655], ["O", 0.4412, 0.0034, 0.8142], ["O", 0.3023, 0.1104, 0.5358], ["Al", 0.1282, 0.8483, 0.9247], ["O", 0.7056, 0.674, 0.7829], ["O", 0.1125, 0.1471, 0.9793], ["Al", 0.3254, 0.9649, 0.5288], ["Al", 0.8083, 0.3358, 0.6718], ["O", 0.0758, 0.1145, 0.4921], ["O", 0.789, 0.7819, 0.9243], ["O", 0.8961, 0.8186, 0.6048], ["Al", 0.4463, 0.602, 0.753], ["O", 0.2718, 0.5167, 0.6651], ["O", 0.6819, 0.8409, 0.7327], ["O", 0.4691, 0.4957, 0.5046], ["O", 0.1947, 0.7174, 0.9115], ["O", 0.4804, 0.575, 0.698], ["Al", 0.2495, 0.2147, 0.8502], ["Al", 0.3062, 0.1062, 0.7087], ["O", 0.9823, 0.6214, 0.6376], ["O", 0.6388, 0.6252, 0.973], ["O", 0.3429, 0.601, 0.851], ["O", 0.9551, 0.9067, 0.4966], ["O", 0.6475, 0.1274, 0.5855], ["O", 0.3934, 0.9121, 0.483], ["O", 0.0451, 0.7101, 0.7788], ["Al", 0.299, 0.937, 0.8289], ["Al", 0.4941, 0.2743, 0.8715], ["O", 0.2728, 0.6579, 0.5218], ["Al", 0.6217, 0.2294, 0.7293], ["Al", 0.8479, 0.5925, 0.6667], ["O", 0.5261, 0.974, 0.6403], ["O", 0.8345, 0.2004, 0.8158], ["Al", 0.0165, 0.7202, 0.7246], ["O", 0.8712, 0.1898, 0.5448], ["Al", 0.13, 0.5874, 0.9288], ["O", 0.0133, 0.9819, 0.805], ["Al", 0.8917, 0.5369, 0.8792], ["O", 0.4829, 0.4037, 0.6525], ["O", 0.9508, 0.0394, 0.6692], ["O", 0.5784, 0.1251, 0.8744], ["O", 0.4661, 0.7602, 0.7619], ["O", 0.8222, 0.9602, 0.8612], ["O", 0.2859, 0.9382, 0.6412], ["O", 0.1524, 0.347, 0.721], ["Al", 0.6593, 0.1424, 0.9214], ["O", 0.8948, 0.3844, 0.489], ["O", 0.7531, 0.7172, 0.5337], ["Al", 0.1745, 0.0798, 0.7749], ["Al", 0.7392, 0.4864, 0.5985], ["Al", 0.2463, 0.7143, 0.858], ["O", 0.6078, 0.1696, 0.9744], ["O", 0.0245, 0.795, 0.9631], ["Al", 0.4449, 0.2586, 0.6516], ["Al", 0.7131, 0.9697, 0.7581], ["O", 0.0295, 0.0099, 0.5717], ["O", 0.7344, 0.0198, 0.9388], ["Al", 0.5848, 0.1755, 0.5385], ["O", 0.0614, 0.5602, 0.499], ["Al", 0.1324, 0.6245, 0.5389], ["O", 0.5152, 0.5212, 0.7955], ["Al", 0.8403, 0.3421, 0.9272], ["Al", 0.2485, 0.6123, 0.7098], ["O", 0.7454, 0.4294, 0.8027], ["Al", 0.7632, 0.5705, 0.8171], ["O", 0.4632, 0.2655, 0.9262], ["Al", 0.9298, 0.7575, 0.9212], ["O", 0.768, 0.6254, 0.6164], ["Al", 0.0337, 0.7513, 0.6159], ["O", 0.0282, 0.0895, 0.8897], ["Al", 0.795, 0.1586, 0.5918], ["O", 0.8786, 0.6991, 0.7085], ["Al", 0.4881, 0.7969, 0.8891], ["Al", 0.3966, 0.0063, 0.6165], ["O", 0.9109, 0.5845, 0.8268], ["O", 0.9795, 0.611, 0.9146], ["O", 0.0868, 0.418, 0.654], ["Al", 0.0177, 0.139, 0.5426], ["Al", 0.6317, 0.6318, 0.5275], ["O", 0.0112, 0.8518, 0.889], ["O", 0.8403, 0.2186, 0.6391], ["O", 0.4034, 0.1545, 0.6118], ["O", 0.7016, 0.4191, 0.6468], ["Al", 0.4336, 0.1465, 0.7918], ["Al", 0.9666, 0.9787, 0.8628], ["O", 0.7697, 0.235, 0.7117], ["Al", 0.5007, 0.7987, 0.589], ["Al", 0.4883, 0.5736, 0.8496], ["Al", 0.7369, 0.7059, 0.7285], ["O", 0.2186, 0.0725, 0.8306], ["O", 0.1769, 0.828, 0.8323], ["O", 0.1399, 0.5173, 0.5786], ["Al", 0.134, 0.114, 0.9249], ["Al", 0.1234, 0.5543, 0.634], ["O", 0.6161, 0.387, 0.7311], ["O", 0.1933, 0.3417, 0.8241], ["O", 0.6374, 0.6169, 0.473], ["O", 0.3031, 0.5758, 0.7571], ["Al", 0.9125, 0.3396, 0.5419], ["O", 0.4179, 0.7242, 0.6272], ["O", 0.4121, 0.9904, 0.7128], ["O", 0.0623, 0.7475, 0.5593], ["O", 0.3167, 0.2363, 0.6811], ["O", 0.6382, 0.504, 0.5582], ["O", 0.3078, 0.1533, 0.7616], ["O", 0.4168, 0.9188, 0.5708], ["O", 0.5438, 0.7174, 0.8434], ["O", 0.5668, 0.0746, 0.5009], ["O", 0.4683, 0.7663, 0.9415], ["Al", 0.7408, 0.9074, 0.902], ["O", 0.1433, 0.5788, 0.8438], ["Al", 0.5988, 0.3888, 0.7899], ["O", 0.2073, 0.4651, 0.9142], ["O", 0.1978, 0.8939, 0.5196], ["O", 0.3721, 0.3896, 0.8731], ["Al", 0.3207, 0.3455, 0.924], ["O", 0.2637, 0.3267, 0.5292], ["O", 0.399, 0.5179, 0.5875], ["Al", 0.6001, 0.4777, 0.6877], ["O", 0.4778, 0.2784, 0.5532], ["O", 0.6143, 0.0715, 0.7423], ["O", 0.0599, 0.1869, 0.7768], ["O", 0.1792, 0.6987, 0.6291], ["Al", 0.9445, 0.9611, 0.6181], ["Al", 0.5591, 0.0332, 0.6913], ["O", 0.749, 0.2481, 0.9025], ["O", 0.0518, 0.2866, 0.5545], ["O", 0.0343, 0.4573, 0.7693], ["Al", 0.6661, 0.5659, 0.9206], ["Al", 0.551, 0.3971, 0.5352], ["O", 0.8533, 0.4148, 0.5808], ["O", 0.8136, 0.0132, 0.5998], ["O", 0.9309, 0.3096, 0.9666], ["O", 0.0569, 0.863, 0.7291], ["O", 0.1645, 0.0584, 0.7146], ["O", 0.7657, 0.4666, 0.9435], ["Al", 0.0705, 0.9651, 0.689], ["O", 0.5933, 0.9026, 0.8865], ["O", 0.8939, 0.4525, 0.6904]]}, "definitions": "The barrier for holes is the channel's valence edge less the insulator's, and that for electrons is the insulator's conduction edge less the channel's. By our own rule, the glass's valence edge passes over one filled level for every 20 anions, which in oxides usually puts it 0.2 to 0.7 eV under the highest, and with nitrogen can put it further. Its conduction edge passes over up to as many empty levels that are spread over fewer than ten atoms.", "run_times": ["r²SCAN and HSE06 on the channel's crystal in our DFT code (8 atoms): 322 s on 16 vCPUs (Intel Xeon).", "melt, quench and vibrations of the glass with PET-MAD, 6 runs (125 atoms): 1,840 to 2,189 s each on 4 vCPUs (Intel Xeon).", "r²SCAN relaxation of the glass in our DFT code, 6 runs (125 atoms): 111 to 282 s each on 16 vCPUs (AMD EPYC, Intel Xeon).", "levels of the glass in our DFT code, once with HSE06 and twice with dielectric-dependent PBE0, 6 runs (125 atoms): 141 to 354 s each on 16 vCPUs (AMD EPYC, Intel Xeon).", "melt and quench of the insulator on the channel with PET-MAD, 10 runs (270 atoms): 709 to 1,705 s each on 16 vCPUs (AMD EPYC, Intel Xeon).", "r²SCAN relaxation of the stack in our DFT code, 10 runs (270 atoms): 122 to 547 s each on 16 vCPUs (AMD EPYC, Intel Xeon)."]}